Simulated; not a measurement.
{"material": "Ag on c-BN(110)", "family": "contacts to nitride semiconductors", "design": {"semiconductor": "c-BN", "face": "(110)", "contact": "Ag"}, "name": "Ag on c-BN(110)", "semiconductor": "c-BN", "semiconductor_face": "(110)", "contact": "Ag", "contact_structure": "fcc", "contact_space_group": "Fm-3m", "spin": "none, so any magnetic order is left out", "terminating_element": null, "segregated_element": null, "method": "Periodic cells of alternating semiconductor and contact, each with two interfaces and its own orientation of the contact, which takes the strain. The learned potential PET-MAD chose each cell's endings and arrangement. Our DFT code then relaxed all but the semiconductor's middle in r²SCAN (PAW, 480 eV). A barrier joins r²SCAN's Fermi level to the bulk's HSE06 band edges through the electrostatic potential in that middle, with spin–orbit coupling in the valence edge. It and the interface energy are means of the cell's two interfaces. The interface energy is against the bulk semiconductor and the strained contact, whose strain energy is the learned potential's, at the chemical potentials given, which are in the middle of any range that is left free, and against the pure element for any added atoms. That with no reservoir has each cell at the potentials that favour it least, of those that the two crystals allow. A relaxation has settled once its forces are under 0.12 eV/Å and the next step promises under 0.03 eV, or once they are under 0.35 eV/Å and two steps have gained under 0.03 eV.", "check_against_measurements": {"summary": "This method failed its comparison with measurements on such contacts. Against published electron barriers of 13 contacts on GaN and AlN, it was 1.16 eV off (root mean square), though studies of n-type and p-type layers differ by more than that among themselves. Within one study, the difference between two contacts was 1.00 eV off, which is worse than the 0.42 eV of predicting none. AlGaN₂, BN, most compounds and interface energies are unchecked. That comparison came before the search was made to favour stoichiometric faces, and a rerun of most of its cases was still worse than predicting none. The calculated gaps of GaN and AlN are 3.15 and 5.61 eV, against a measured 3.43 (Liu et al., MRS Proceedings) and 6.02 (Physical Review B 82, 075208, 2010). So these values are this method's, and aren't known to be a real contact's.", "properties": {}}, "notes": ["every interface is clean and at 0 K; the search lets the outer 3 to 4 Å of each crystal mix, which for a reactive metal can take up most or all of the contact, as that may be only 11 Å thick", "the search is short and can miss the lowest arrangement, and the barriers have no image lowering or band bending", "the k-mesh is shifted to leave out the zone's centre, so states at a band's very edge aren't sampled; a negative barrier means that the Fermi level lies in the band, and its size is rough", "VASP supplied the band edges' small steps from the k-mesh to the true extrema, and the spin–orbit shift", "in choosing the cells, any more or less N than a stoichiometric face has was priced at whichever end of the semiconductor's range of chemical potentials favours it least"], "electron_barrier_eV": 1.86, "hole_barrier_eV": 3.93, "hse06_band_gap_eV": 5.78, "interface_energy_J_per_m2": 3.78, "interface_energy_with_no_reservoir_J_per_m2": 3.78, "values_are": "means over the cells", "cells_without_a_result": 0, "barrier_standard_error_eV": 0.19, "barrier_standard_error_is": "from the 0.27 eV by which such a contact's cells usually scatter", "chemical_potentials_against_the_elements_eV": {"B": -1.32, "N": -1.32, "Ag": 0.0}, "cells": [{"contact_face": "(111)", "contact_strains_percent": [1.6, -0.4], "area_angstrom2": 36.9, "formula": "Ag30B64N64", "electron_barrier_eV": 1.89, "hole_barrier_eV": 3.89, "interface_energy_J_per_m2": 3.69, "k_mesh": [6, 4, 1], "largest_force_eV_per_angstrom": 0.217, "relaxation_settled": true, "thickest_mixed_layer_angstrom": 0.0, "contact_atoms": 30, "contact_atoms_over_3.6_angstrom_from_the_semiconductors": 20, "structure_from_the_learned_potential": {"lattice_angstrom": [[-5.11, 0.0, 0.0], [-2.555, -7.227, 0.0], [0.488, -1.194, 35.82]], "species": ["Ag", "Ag", "Ag", "Ag", "Ag", "Ag", "Ag", "Ag", "Ag", "Ag", "N", "N", "N", "N", "B", "B", "B", "B", "N", "N", "N", "N", "B", "B", "B", "B", "N", "N", "N", "N", "B", "B", "B", "B", "N", "B", "N", "N", "N", "B", "B", "B", "N", "N", "B", "N", "B", "B", "N", "B", "N", "N", "N", "N", "B", "B", "B", "B", "N", "N", "N", "N", "B", "B", "B", "B", "N", "N", "N", "N", "B", "B", "B", "B", "N", "N", "N", "N", "B", "B", "B", "B", "N", "N", "N", "N", "B", "B", "B", "B", "N", "N", "N", "N", "B", "B", "B", "B", "B", "B", "N", "B", "B", "N", "N", "N", "N", "B", "N", "N", "B", "N", "B", "B", "B", "B", "B", "B", "N", "N", "N", "N", "B", "B", "B", "B", "N", "N", "N", "N", "B", "B", "B", "B", "N", "N", "N", "N", "Ag", "Ag", "Ag", "Ag", "Ag", "Ag", "Ag", "Ag", "Ag", "Ag", "Ag", "Ag", "Ag", "Ag", "Ag", "Ag", "Ag", "Ag", "Ag", "Ag"], "cartesian_positions_angstrom": [[-3.421, -4.242, -14.391], [-3.424, -7.133, -14.371], [-3.406, -1.354, -14.363], [-5.956, -2.804, -14.359], [-5.948, -5.699, -14.344], [-5.096, -1.336, -12.08], [-2.541, -5.689, -12.091], [-2.536, -2.831, -12.061], [-5.09, -4.225, -12.033], [-5.094, -7.148, -11.986], [-2.547, -0.987, -9.596], [-2.548, -4.616, -9.584], [-5.101, -1.002, -9.586], [-5.103, -4.614, -9.592], [-3.822, -1.668, -9.356], [-1.271, -1.668, -9.355], [-6.38, -5.286, -9.359], [-3.826, -5.284, -9.354], [-6.379, -6.379, -8.341], [-3.827, -6.378, -8.336], [-1.27, -2.758, -8.333], [-3.818, -2.754, -8.332], [-2.548, -7.25, -8.319], [-5.103, -7.254, -8.313], [-2.545, -3.636, -8.315], [-5.098, -3.634, -8.325], [-5.103, -0.923, -7.028], [-5.101, -4.537, -7.035], [-2.548, -4.539, -7.03], [-2.544, -0.922, -7.024], [-6.38, -5.434, -6.996], [-3.823, -5.435, -6.992], [-1.268, -1.818, -6.99], [-3.822, -1.814, -6.989], [-6.385, -6.335, -5.753], [-2.551, -7.234, -5.738], [-3.826, -6.335, -5.752], [-1.277, -2.721, -5.754], [-3.834, -2.718, -5.752], [-5.104, -7.232, -5.736], [-5.11, -3.623, -5.74], [-2.555, -3.623, -5.736], [-5.115, -0.905, -4.474], [-2.56, -4.521, -4.469], [-6.389, -5.42, -4.466], [-2.559, -0.905, -4.472], [-1.281, -1.809, -4.466], [-3.831, -5.425, -4.464], [-5.108, -4.522, -4.472], [-3.836, -1.807, -4.463], [-6.387, -6.323, -3.194], [-3.832, -6.323, -3.194], [-3.832, -2.71, -3.194], [-1.278, -2.71, -3.194], [-5.11, -3.613, -3.194], [-2.555, -3.613, -3.194], [-2.555, 0.0, -3.194], [0.0, 0.0, -3.194], [-5.11, -4.517, -1.916], [-2.555, -4.517, -1.916], [-2.555, -0.903, -1.916], [-5.11, -0.903, -1.916], [-3.832, -1.807, -1.916], [-1.278, -1.807, -1.916], [-3.832, -5.42, -1.916], [-6.387, -5.42, -1.916], [-3.832, -2.71, -0.639], [-1.278, -2.71, -0.639], [-3.832, -6.323, -0.639], [-6.387, -6.323, -0.639], [-2.555, 0.0, -0.639], [0.0, 0.0, -0.639], [-2.555, -3.613, -0.639], [-5.11, -3.613, -0.639], [-2.555, -0.903, 0.639], [-5.11, -0.903, 0.639], [-2.555, -4.517, 0.639], [-5.11, -4.517, 0.639], [-3.832, -5.42, 0.639], [-6.387, -5.42, 0.639], [-1.278, -1.807, 0.639], [-3.832, -1.807, 0.639], [-3.832, -6.323, 1.916], [-6.387, -6.323, 1.916], [-1.278, -2.71, 1.916], [-3.832, -2.71, 1.916], [-2.555, -3.613, 1.916], [-5.11, -3.613, 1.916], [0.0, 0.0, 1.916], [-2.555, 0.0, 1.916], [-2.555, -4.517, 3.194], [-5.11, -4.517, 3.194], [-5.11, -0.903, 3.194], [-2.555, -0.903, 3.194], [-1.278, -1.807, 3.194], [-3.832, -1.807, 3.194], [-6.387, -5.42, 3.194], [-3.832, -5.42, 3.194], [-2.554, -3.611, 4.463], [-2.554, -7.224, 4.462], [-3.831, -2.709, 4.473], [-5.109, -3.607, 4.459], [-5.11, -7.222, 4.458], [-1.278, -2.71, 4.471], [-3.832, -6.325, 4.471], [-6.389, -6.325, 4.472], [-2.557, -0.904, 5.748], [-3.831, -1.81, 5.737], [-2.554, -4.52, 5.752], [-5.11, -0.91, 5.748], [-6.388, -5.422, 5.733], [-5.113, -4.519, 5.747], [-3.833, -5.419, 5.734], [-1.28, -1.809, 5.735], [-5.11, -7.226, 6.987], [-5.11, -3.616, 6.986], [-2.555, -3.617, 6.99], [-2.557, -7.228, 6.984], [-3.834, -6.33, 7.028], [-3.833, -2.724, 7.029], [-6.389, -6.332, 7.025], [-1.278, -2.723, 7.028], [-3.836, -1.817, 8.312], [-3.834, -5.429, 8.318], [-6.393, -5.429, 8.312], [-1.281, -1.817, 8.313], [-5.114, -0.942, 8.33], [-5.114, -4.558, 8.329], [-2.559, -0.945, 8.326], [-2.559, -4.553, 8.336], [-2.556, -7.076, 9.345], [-5.108, -7.076, 9.34], [-5.112, -3.464, 9.347], [-2.559, -3.458, 9.35], [-3.832, -6.41, 9.58], [-1.279, -2.788, 9.581], [-6.386, -6.403, 9.583], [-3.838, -2.79, 9.583], [-6.408, -5.427, 11.981], [-3.858, -1.119, 12.036], [-1.301, -2.511, 12.035], [-3.854, -3.983, 12.076], [-3.85, -6.856, 12.072], [-5.541, -6.875, 14.35], [-5.549, -3.991, 14.339], [-5.539, -1.094, 14.356], [-2.964, -5.426, 14.366], [-2.97, -2.536, 14.379], [-4.666, -2.544, 16.713], [-2.108, -1.097, 16.728], [-7.214, -6.883, 16.721], [-4.663, -5.433, 16.711], [-2.102, -3.992, 16.73], [-3.795, -3.989, 19.081], [-1.238, -2.551, 19.097], [-3.794, -1.101, 19.099], [-3.796, -6.884, 19.083], [-6.342, -5.442, 19.101]]}, "structure_relaxed_in_r2scan": {"lattice_angstrom": [[-5.11, 0.0, 0.0], [-2.555, -7.227, 0.0], [0.477, -1.3, 35.8]], "species": ["Ag", "Ag", "Ag", "Ag", "Ag", "Ag", "Ag", "Ag", "Ag", "Ag", "N", "N", "N", "N", "B", "B", "B", "B", "N", "N", "N", "N", "B", "B", "B", "B", "N", "N", "N", "N", "B", "B", "B", "B", "N", "B", "N", "N", "N", "B", "B", "B", "N", "N", "B", "N", "B", "B", "N", "B", "N", "N", "N", "N", "B", "B", "B", "B", "N", "N", "N", "N", "B", "B", "B", "B", "N", "N", "N", "N", "B", "B", "B", "B", "N", "N", "N", "N", "B", "B", "B", "B", "N", "N", "N", "N", "B", "B", "B", "B", "N", "N", "N", "N", "B", "B", "B", "B", "B", "B", "N", "B", "B", "N", "N", "N", "N", "B", "N", "N", "B", "N", "B", "B", "B", "B", "B", "B", "N", "N", "N", "N", "B", "B", "B", "B", "N", "N", "N", "N", "B", "B", "B", "B", "N", "N", "N", "N", "Ag", "Ag", "Ag", "Ag", "Ag", "Ag", "Ag", "Ag", "Ag", "Ag", "Ag", "Ag", "Ag", "Ag", "Ag", "Ag", "Ag", "Ag", "Ag", "Ag"], "cartesian_positions_angstrom": [[-3.431, -4.165, -14.392], [-3.435, -7.061, -14.374], [-3.419, -1.276, -14.375], [-5.968, -2.734, -14.364], [-5.967, -5.626, -14.348], [-5.109, -1.264, -12.067], [-2.565, -5.627, -12.084], [-2.551, -2.736, -12.081], [-5.105, -4.129, -12.026], [-5.106, -7.045, -12.003], [-2.553, -0.951, -9.559], [-2.553, -4.572, -9.55], [-5.106, -0.966, -9.551], [-5.107, -4.568, -9.556], [-3.827, -1.649, -9.383], [-1.276, -1.649, -9.391], [-6.386, -5.257, -9.38], [-3.828, -5.265, -9.39], [-6.385, -6.34, -8.325], [-3.83, -6.343, -8.326], [-1.28, -2.726, -8.328], [-3.83, -2.727, -8.323], [-2.552, -7.218, -8.343], [-5.108, -7.22, -8.337], [-2.556, -3.604, -8.341], [-5.109, -3.601, -8.341], [-5.105, -0.905, -7.021], [-5.111, -4.515, -7.022], [-2.554, -4.513, -7.021], [-2.555, -0.905, -7.019], [-6.389, -5.414, -7.01], [-3.831, -5.414, -7.011], [-1.275, -1.802, -7.011], [-3.83, -1.804, -7.008], [-6.386, -6.329, -5.749], [-2.554, -7.234, -5.746], [-3.833, -6.329, -5.748], [-1.277, -2.716, -5.748], [-3.832, -2.717, -5.748], [-5.109, -7.235, -5.745], [-5.109, -3.618, -5.75], [-2.555, -3.617, -5.751], [-5.111, -0.903, -4.464], [-2.556, -4.513, -4.47], [-6.386, -5.416, -4.47], [-2.555, -0.903, -4.464], [-1.278, -1.804, -4.47], [-3.834, -5.417, -4.471], [-5.109, -4.512, -4.468], [-3.834, -1.805, -4.472], [-6.387, -6.323, -3.194], [-3.832, -6.323, -3.194], [-3.832, -2.71, -3.194], [-1.278, -2.71, -3.194], [-5.11, -3.613, -3.194], [-2.555, -3.613, -3.194], [-2.555, 0.0, -3.194], [0.0, 0.0, -3.194], [-5.11, -4.517, -1.916], [-2.555, -4.517, -1.916], [-2.555, -0.903, -1.916], [-5.11, -0.903, -1.916], [-3.832, -1.807, -1.916], [-1.278, -1.807, -1.916], [-3.832, -5.42, -1.916], [-6.387, -5.42, -1.916], [-3.832, -2.71, -0.639], [-1.278, -2.71, -0.639], [-3.832, -6.323, -0.639], [-6.387, -6.323, -0.639], [-2.555, 0.0, -0.639], [0.0, 0.0, -0.639], [-2.555, -3.613, -0.639], [-5.11, -3.613, -0.639], [-2.555, -0.903, 0.639], [-5.11, -0.903, 0.639], [-2.555, -4.517, 0.639], [-5.11, -4.517, 0.639], [-3.832, -5.42, 0.639], [-6.387, -5.42, 0.639], [-1.278, -1.807, 0.639], [-3.832, -1.807, 0.639], [-3.832, -6.323, 1.916], [-6.387, -6.323, 1.916], [-1.278, -2.71, 1.916], [-3.832, -2.71, 1.916], [-2.555, -3.613, 1.916], [-5.11, -3.613, 1.916], [0.0, 0.0, 1.916], [-2.555, 0.0, 1.916], [-2.555, -4.517, 3.194], [-5.11, -4.517, 3.194], [-5.11, -0.903, 3.194], [-2.555, -0.903, 3.194], [-1.278, -1.807, 3.194], [-3.832, -1.807, 3.194], [-6.387, -5.42, 3.194], [-3.832, -5.42, 3.194], [-2.556, -3.608, 4.466], [-2.556, -7.222, 4.47], [-3.834, -2.708, 4.466], [-5.11, -3.61, 4.469], [-5.108, -7.222, 4.469], [-1.277, -2.709, 4.467], [-3.832, -6.318, 4.468], [-6.386, -6.321, 4.468], [-2.554, -0.905, 5.748], [-3.834, -1.808, 5.746], [-2.554, -4.515, 5.746], [-5.112, -0.903, 5.749], [-6.388, -5.422, 5.747], [-5.112, -4.516, 5.749], [-3.833, -5.419, 5.747], [-1.277, -1.81, 5.747], [-5.11, -7.216, 7.012], [-5.11, -3.602, 7.013], [-2.555, -3.602, 7.011], [-2.558, -7.215, 7.012], [-3.834, -6.316, 7.018], [-3.832, -2.703, 7.018], [-6.39, -6.319, 7.018], [-1.277, -2.704, 7.019], [-3.833, -1.801, 8.342], [-3.835, -5.411, 8.344], [-6.388, -5.411, 8.337], [-1.279, -1.797, 8.343], [-5.108, -0.921, 8.325], [-5.111, -4.532, 8.329], [-2.559, -0.92, 8.327], [-2.557, -4.533, 8.326], [-2.557, -7.065, 9.383], [-5.115, -7.068, 9.394], [-5.11, -3.452, 9.39], [-2.558, -3.453, 9.388], [-3.836, -6.384, 9.554], [-1.28, -2.763, 9.557], [-6.393, -6.367, 9.559], [-3.834, -2.763, 9.556], [-6.393, -5.464, 12.01], [-3.834, -1.156, 12.066], [-1.288, -2.571, 12.052], [-3.837, -4.057, 12.102], [-3.842, -6.933, 12.078], [-5.531, -6.918, 14.374], [-5.541, -4.028, 14.363], [-5.528, -1.131, 14.377], [-2.96, -5.473, 14.392], [-2.968, -2.585, 14.401], [-4.67, -2.578, 16.715], [-2.111, -1.13, 16.735], [-7.214, -6.915, 16.727], [-4.666, -5.468, 16.718], [-2.105, -4.023, 16.74], [-3.81, -4.022, 19.07], [-1.252, -2.58, 19.09], [-3.814, -1.133, 19.088], [-3.812, -6.915, 19.076], [-6.358, -5.473, 19.098]]}}, {"contact_face": "(110)", "contact_strains_percent": [1.6, 1.6], "area_angstrom2": 36.9, "formula": "Ag27B64N64", "electron_barrier_eV": 1.82, "hole_barrier_eV": 3.96, "interface_energy_J_per_m2": 3.86, "k_mesh": [6, 4, 1], "largest_force_eV_per_angstrom": 0.266, "relaxation_settled": true, "thickest_mixed_layer_angstrom": 0.0, "contact_atoms": 27, "contact_atoms_over_3.6_angstrom_from_the_semiconductors": 21, "structure_from_the_learned_potential": {"lattice_angstrom": [[5.11, 0.0, 0.0], [0.0, 7.227, 0.0], [-2.162, 3.033, 34.948]], "species": ["Ag", "Ag", "Ag", "Ag", "Ag", "Ag", "Ag", "Ag", "Ag", "N", "N", "N", "N", "B", "B", "B", "B", "N", "N", "N", "N", "B", "B", "B", "B", "N", "N", "N", "N", "B", "B", "B", "B", "N", "B", "B", "B", "N", "N", "B", "N", "N", "N", "N", "N", "B", "B", "B", "B", "N", "N", "N", "N", "B", "B", "B", "B", "N", "N", "N", "N", "B", "B", "B", "B", "N", "N", "N", "N", "B", "B", "B", "B", "N", "N", "N", "N", "B", "B", "B", "B", "N", "N", "N", "N", "B", "B", "B", "B", "N", "N", "N", "N", "B", "B", "B", "B", "B", "B", "B", "N", "B", "N", "N", "N", "B", "B", "B", "N", "N", "N", "N", "B", "B", "B", "B", "B", "N", "N", "N", "N", "B", "N", "B", "B", "B", "N", "N", "N", "B", "B", "B", "B", "N", "N", "N", "N", "Ag", "Ag", "Ag", "Ag", "Ag", "Ag", "Ag", "Ag", "Ag", "Ag", "Ag", "Ag", "Ag", "Ag", "Ag", "Ag", "Ag", "Ag"], "cartesian_positions_angstrom": [[4.569, 1.815, -14.635], [1.145, 6.644, -14.587], [2.85, 4.233, -14.542], [2.042, 1.791, -13.186], [0.283, 4.274, -13.135], [3.688, 6.613, -13.095], [4.628, 1.856, -11.879], [1.146, 6.692, -11.783], [2.788, 4.122, -11.718], [2.557, 2.632, -9.59], [5.114, 2.62, -9.578], [0.014, 6.23, -9.583], [2.554, 6.222, -9.581], [3.84, 5.569, -9.36], [3.835, 1.957, -9.346], [1.281, 1.964, -9.345], [1.281, 5.553, -9.332], [1.28, 0.864, -8.336], [3.832, 4.474, -8.33], [3.831, 0.858, -8.334], [1.274, 4.465, -8.322], [5.105, 3.597, -8.308], [2.554, -0.018, -8.32], [5.114, -0.017, -8.317], [2.556, 3.593, -8.305], [2.555, 6.312, -7.026], [5.106, 2.695, -7.026], [5.108, 6.311, -7.026], [2.556, 2.696, -7.023], [1.277, 1.803, -6.994], [3.833, 5.417, -6.99], [3.831, 1.8, -6.992], [1.275, 5.417, -6.982], [1.277, 0.893, -5.749], [5.11, 3.606, -5.736], [2.555, -0.003, -5.739], [5.108, -0.004, -5.741], [3.834, 4.505, -5.749], [3.83, 0.894, -5.749], [2.559, 3.606, -5.736], [1.279, 4.502, -5.743], [2.556, 2.704, -4.473], [2.554, 6.318, -4.479], [5.109, 6.32, -4.477], [5.111, 2.705, -4.472], [1.279, 1.804, -4.461], [3.833, 5.418, -4.463], [1.277, 5.42, -4.461], [3.835, 1.804, -4.461], [3.832, 4.517, -3.194], [3.832, 0.903, -3.194], [1.278, 4.517, -3.194], [1.278, 0.903, -3.194], [0.0, 0.0, -3.194], [0.0, 3.613, -3.194], [2.555, 0.0, -3.194], [2.555, 3.613, -3.194], [0.0, 6.323, -1.916], [0.0, 2.71, -1.916], [2.555, 6.323, -1.916], [2.555, 2.71, -1.916], [1.278, 1.807, -1.916], [1.278, 5.42, -1.916], [3.832, 1.807, -1.916], [3.832, 5.42, -1.916], [1.278, 0.903, -0.639], [1.278, 4.517, -0.639], [3.832, 0.903, -0.639], [3.832, 4.517, -0.639], [2.555, 3.613, -0.639], [2.555, 7.227, -0.639], [5.11, 3.613, -0.639], [5.11, 7.227, -0.639], [2.555, 2.71, 0.639], [2.555, 6.323, 0.639], [0.0, 2.71, 0.639], [0.0, 6.323, 0.639], [3.832, 5.42, 0.639], [3.832, 1.807, 0.639], [1.278, 5.42, 0.639], [1.278, 1.807, 0.639], [3.832, 4.517, 1.916], [3.832, 0.903, 1.916], [1.278, 4.517, 1.916], [1.278, 0.903, 1.916], [0.0, 0.0, 1.916], [0.0, 3.613, 1.916], [2.555, 0.0, 1.916], [2.555, 3.613, 1.916], [0.0, 6.323, 3.194], [0.0, 2.71, 3.194], [2.555, 6.323, 3.194], [2.555, 2.71, 3.194], [1.278, 1.807, 3.194], [1.278, 5.42, 3.194], [3.832, 1.807, 3.194], [3.832, 5.42, 3.194], [2.554, -0.006, 4.459], [0.002, 3.609, 4.461], [0.002, -0.011, 4.463], [1.277, 4.51, 4.477], [2.557, 3.613, 4.458], [3.836, 4.509, 4.473], [1.276, 0.894, 4.474], [3.833, 0.892, 4.472], [1.274, 5.414, 5.739], [3.832, 5.41, 5.74], [3.83, 1.796, 5.736], [-0.002, 6.308, 5.749], [2.556, 2.701, 5.741], [-0.0, 2.697, 5.749], [2.551, 6.312, 5.746], [1.282, 1.798, 5.74], [5.113, -0.006, 6.988], [2.547, 3.611, 6.983], [-0.005, 3.616, 6.992], [2.554, -0.003, 6.992], [3.834, 0.89, 7.024], [1.27, 4.509, 7.026], [1.277, 0.892, 7.029], [3.825, 4.502, 7.026], [3.838, 1.788, 8.308], [2.556, 2.659, 8.326], [1.274, 1.791, 8.314], [1.281, 5.41, 8.315], [3.83, 5.404, 8.314], [5.111, 2.67, 8.331], [5.107, 6.279, 8.333], [2.558, 6.284, 8.335], [2.561, 3.752, 9.333], [0.003, 3.768, 9.356], [-0.004, 0.142, 9.359], [2.559, 0.153, 9.355], [3.831, 4.425, 9.58], [1.29, 4.426, 9.576], [1.276, 0.816, 9.584], [3.834, 0.839, 9.598], [4.048, 2.333, 11.744], [2.397, 4.889, 11.793], [0.771, 0.06, 11.892], [4.942, 4.818, 13.104], [1.536, 2.474, 13.155], [3.297, 7.224, 13.193], [4.097, 2.441, 14.569], [2.394, 4.851, 14.593], [0.713, 0.025, 14.65], [3.26, 0.041, 16.072], [4.948, 4.844, 16.025], [1.545, 2.443, 16.051], [0.698, 0.038, 17.51], [2.395, 4.854, 17.459], [4.097, 2.449, 17.476], [3.251, 0.04, 18.928], [4.955, 4.861, 18.886], [1.539, 2.439, 18.925]]}, "structure_relaxed_in_r2scan": {"lattice_angstrom": [[5.11, 0.0, 0.0], [0.0, 7.227, 0.0], [-2.167, 3.161, 35.259]], "species": ["Ag", "Ag", "Ag", "Ag", "Ag", "Ag", "Ag", "Ag", "Ag", "N", "N", "N", "N", "B", "B", "B", "B", "N", "N", "N", "N", "B", "B", "B", "B", "N", "N", "N", "N", "B", "B", "B", "B", "N", "B", "B", "B", "N", "N", "B", "N", "N", "N", "N", "N", "B", "B", "B", "B", "N", "N", "N", "N", "B", "B", "B", "B", "N", "N", "N", "N", "B", "B", "B", "B", "N", "N", "N", "N", "B", "B", "B", "B", "N", "N", "N", "N", "B", "B", "B", "B", "N", "N", "N", "N", "B", "B", "B", "B", "N", "N", "N", "N", "B", "B", "B", "B", "B", "B", "B", "N", "B", "N", "N", "N", "B", "B", "B", "N", "N", "N", "N", "B", "B", "B", "B", "B", "N", "N", "N", "N", "B", "N", "B", "B", "B", "N", "N", "N", "B", "B", "B", "B", "N", "N", "N", "N", "Ag", "Ag", "Ag", "Ag", "Ag", "Ag", "Ag", "Ag", "Ag", "Ag", "Ag", "Ag", "Ag", "Ag", "Ag", "Ag", "Ag", "Ag"], "cartesian_positions_angstrom": [[4.535, 1.687, -14.804], [1.108, 6.506, -14.788], [2.812, 4.096, -14.749], [1.992, 1.666, -13.332], [0.232, 4.116, -13.305], [3.648, 6.489, -13.302], [4.562, 1.694, -12.037], [1.1, 6.526, -11.997], [2.741, 4.029, -11.949], [2.564, 2.672, -9.571], [5.125, 2.664, -9.56], [0.017, 6.261, -9.56], [2.571, 6.277, -9.552], [3.843, 5.596, -9.376], [3.845, 1.979, -9.402], [1.29, 1.997, -9.376], [1.298, 5.588, -9.373], [1.288, 0.898, -8.337], [3.835, 4.503, -8.33], [3.842, 0.893, -8.336], [1.288, 4.506, -8.329], [5.118, 3.63, -8.345], [2.565, 0.017, -8.347], [5.122, 0.016, -8.352], [2.559, 3.621, -8.342], [2.557, 6.334, -7.02], [5.12, 2.719, -7.021], [5.116, 6.332, -7.027], [2.565, 2.719, -7.024], [1.288, 1.818, -7.012], [3.837, 5.437, -7.014], [3.842, 1.819, -7.017], [1.282, 5.432, -7.01], [1.285, 0.903, -5.749], [5.114, 3.616, -5.75], [2.564, -0.001, -5.747], [5.118, -0.003, -5.752], [3.838, 4.522, -5.752], [3.842, 0.903, -5.753], [2.562, 3.614, -5.752], [1.284, 4.515, -5.75], [2.561, 2.711, -4.473], [2.556, 6.322, -4.47], [5.113, 6.321, -4.471], [5.108, 2.708, -4.474], [1.281, 1.807, -4.467], [3.834, 5.42, -4.467], [1.28, 5.417, -4.469], [3.833, 1.8, -4.469], [3.832, 4.517, -3.194], [3.832, 0.903, -3.194], [1.278, 4.517, -3.194], [1.278, 0.903, -3.194], [0.0, 0.0, -3.194], [0.0, 3.613, -3.194], [2.555, 0.0, -3.194], [2.555, 3.613, -3.194], [0.0, 6.323, -1.916], [0.0, 2.71, -1.916], [2.555, 6.323, -1.916], [2.555, 2.71, -1.916], [1.278, 1.807, -1.916], [1.278, 5.42, -1.916], [3.832, 1.807, -1.916], [3.832, 5.42, -1.916], [1.278, 0.903, -0.639], [1.278, 4.517, -0.639], [3.832, 0.903, -0.639], [3.832, 4.517, -0.639], [2.555, 3.613, -0.639], [2.555, 7.227, -0.639], [5.11, 3.613, -0.639], [5.11, 7.227, -0.639], [2.555, 2.71, 0.639], [2.555, 6.323, 0.639], [0.0, 2.71, 0.639], [0.0, 6.323, 0.639], [3.832, 5.42, 0.639], [3.832, 1.807, 0.639], [1.278, 5.42, 0.639], [1.278, 1.807, 0.639], [3.832, 4.517, 1.916], [3.832, 0.903, 1.916], [1.278, 4.517, 1.916], [1.278, 0.903, 1.916], [0.0, 0.0, 1.916], [0.0, 3.613, 1.916], [2.555, 0.0, 1.916], [2.555, 3.613, 1.916], [0.0, 6.323, 3.194], [0.0, 2.71, 3.194], [2.555, 6.323, 3.194], [2.555, 2.71, 3.194], [1.278, 1.807, 3.194], [1.278, 5.42, 3.194], [3.832, 1.807, 3.194], [3.832, 5.42, 3.194], [2.556, -0.002, 4.469], [0.002, 3.616, 4.467], [0.003, -0.001, 4.468], [1.283, 4.517, 4.475], [2.558, 3.61, 4.469], [3.832, 4.517, 4.466], [1.28, 0.903, 4.47], [3.835, 0.904, 4.47], [1.278, 5.42, 5.753], [3.839, 5.418, 5.748], [3.84, 1.804, 5.752], [0.006, 6.326, 5.748], [2.56, 2.705, 5.748], [0.004, 2.714, 5.749], [2.556, 6.321, 5.75], [1.279, 1.806, 5.746], [5.115, 0.005, 7.017], [2.564, 3.623, 7.006], [0.006, 3.624, 7.014], [2.562, 0.01, 7.011], [3.839, 0.908, 7.023], [1.286, 4.522, 7.024], [1.282, 0.911, 7.02], [3.84, 4.521, 7.017], [3.838, 1.818, 8.34], [2.564, 2.701, 8.324], [1.286, 1.824, 8.348], [1.289, 5.431, 8.351], [3.841, 5.432, 8.344], [5.117, 2.697, 8.331], [5.12, 6.31, 8.339], [2.563, 6.315, 8.332], [2.572, 3.78, 9.373], [0.012, 3.786, 9.382], [0.016, 0.166, 9.399], [2.566, 0.185, 9.375], [3.848, 4.464, 9.552], [1.293, 4.457, 9.562], [1.291, 0.858, 9.561], [3.845, 0.859, 9.566], [3.99, 2.334, 11.925], [2.315, 4.84, 11.959], [0.712, 0.01, 12.021], [4.877, 4.798, 13.265], [1.477, 2.431, 13.27], [3.241, 7.203, 13.317], [4.054, 2.412, 14.724], [2.343, 4.824, 14.745], [0.67, 0.007, 14.781], [3.221, 0.024, 16.188], [4.905, 4.821, 16.163], [1.5, 2.42, 16.165], [0.655, 0.021, 17.634], [2.357, 4.835, 17.597], [4.056, 2.432, 17.609], [3.204, 0.019, 19.064], [4.919, 4.851, 19.048], [1.499, 2.435, 19.056]]}}], "run_times": ["structure search with the learned potential PET-MAD, 2 runs (155 to 158 atoms): 842 to 866 s each on 16 vCPUs (AMD EPYC).", "r²SCAN relaxation in our DFT code, 2 runs (155 to 158 atoms): 231 to 275 s each on 16 vCPUs (AMD EPYC, Intel Xeon).", "r²SCAN single point in our DFT code (158 atoms): 426 s on 16 vCPUs (AMD EPYC).", "r²SCAN single point in our DFT code (155 atoms): 172 s on 16 vCPUs (Intel Xeon)."]}